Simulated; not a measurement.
{"formula": "Li2Sc2PdPtAl2", "space_group": "P-4m2", "property": "Bader charges", "method": {"name": "r²SCAN, with Bader's analysis of the density", "program": "our DFT code", "known_error": "In our tests on over 100 crystals, our DFT code's and VASP's mean charges of an element differed by 0.01 e in the median, and by about 0.3 e at most, in perchlorates, where our DFT code's match a calculation with all the electrons."}, "notes": ["A Bader charge is not an oxidation state: in a salt it's usually smaller, and in an alloy it also counts how the atoms share the space.", "Our own script averages the atoms' charges, and gives any maximum of the density on a bond between two like atoms of a non-metal or metalloid to those atoms.", "Electrons between the atoms, as in an electride, count as an atom's unless the density has a maximum there.", "The values leave out spin–orbit coupling."], "values": {"mean_charges_e": {"Li": 0.83, "Sc": 1.54, "Pd": -2.62, "Pt": -3.46, "Al": 0.68}, "mean_basin_volumes_Å3": {"Li": 3.4, "Sc": 11.3, "Pd": 31.5, "Pt": 36.2, "Al": 14.9}}, "structure": {"cell": {"a": 4.476, "c": 6.335}, "sites": [["Li", "1a", 0, 0, 0], ["Li", "1c", 0.5, 0.5, 0.5], ["Sc", "2g", 0, 0.5, 0.251], ["Pd", "1b", 0.5, 0.5, 0], ["Pt", "1d", 0, 0, 0.5], ["Al", "2g", 0, 0.5, 0.7456]], "relaxed_in": "r²SCAN", "starting_structure": "a calculated one from the Open Quantum Materials Database"}, "ground_state": {"method": "r²SCAN", "program": "our DFT code", "energy_above_hull_meV_per_atom": 0, "magnetic_order": "none"}, "run_times": {"this_property": ["Our DFT code, r²SCAN single point with Bader charges (8 atoms, 720 k-points): 38 s on 4 vCPUs (Intel Xeon)."]}}